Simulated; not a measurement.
{"material": "amorphous SiO₂/largely crystalline HfO₂ with an oxide layer of 75% B and 25% Zr", "family": "dipole layers between amorphous silica and largely crystalline hafnia", "design": {"dopant": "B", "codopant": "Zr", "share": 25}, "added_cations_1e14_per_cm2": {"B": 5.44, "Zr": 1.81}, "method": "Learned potentials made this structure. NEP89 quenched the two films, and PET-MAD relaxed them, and then, with every mass set to 25 u, melted the middle of the stack at 5000 K, held it at 3200 K for 4.5 ps, cooled it to 1400 K in 9 ps and then to 100 K, and relaxed it. r²SCAN at 500 eV (PAW, Γ point, dipole correction) then relaxed it for up to 12 steps, towards 0.12 eV/Å. Atoms tagged 0 stayed where the potentials put them, and those tagged 2 moved as one body. The undoped stacks' and crystalline oxides' values were calculated beforehand in the DFT code, with the same PAW files. A threshold shift is the vacuum step of a blank, which is the same stack with a layer of HfO₂, less this stack's.", "check_against_measurements": "This method missed its check: for six elements, differences between mean shifts were 0.32 V off, where 0.25 was allowed and predicting no change gives 0.44. That supports a large change's direction, and not its size. The other quantities are unchecked. No measured shift was compared for B. No measured shift was compared for Zr.", "limits": "There is no silicon channel, gate metal or fixed charge, and the layer was put at the interface by hand. The potentials have no explicit long-range electrostatics. PET-MAD's energies favour large dipoles more than r²SCAN's do, so it probably exaggerates differences between layers. The slab's free faces can set its gap. The melt's height is fixed by an assumed volume for each oxide, which the added thickness mostly repeats.", "note": "This is one small glass. Its step scatters from glass to glass by 0.6 to 1.2 V, depending on the layer, so only the mean of many is a prediction. A state's shares are as the DFT code divides it among the atoms, and another division would give other shares.", "zero_of_the_shifts": "The blank only adds HfO₂ to HfO₂, which should shift nothing, yet its vacuum step lies 0.26 ± 0.05 V from that of the stack with no layer, for an unknown cause. So the zero of these shifts is unsure by about that much, and those from the blank were mostly more negative than the measured ones. This layer's mean shift is negative from the blank and positive from the stack with no layer, so the calculation doesn't show which way it moves a threshold.", "threshold_shift_of_all_cells_V": {"mean": -0.006, "standard_error": 0.083, "cells": 126, "mean_from_the_stack_with_no_layer": 0.252}, "r2SCAN": {"vacuum_step_hafnia_less_silica_eV": -0.816, "slab_gap_eV": 4.048, "highest_filled_state_shares": {"O": 0.95, "Si": 0.0, "Hf": 0.05, "B": 0.0, "Zr": 0.0}, "lowest_empty_state_shares": {"O": 0.4, "Si": 0.0, "Hf": 0.46, "B": 0.02, "Zr": 0.12}, "threshold_shift_V": 0.082, "largest_force_left_eV_per_angstrom": 0.084, "dopants": {"B": {"effective_coordination_number": 2.95, "oxygen_bond_angstrom": 1.373, "share_of_its_oxygens_on_Si": 0.17, "share_of_its_oxygens_on_Hf": 0.72}, "Zr": {"effective_coordination_number": 4.94, "oxygen_bond_angstrom": 2.063, "share_of_its_oxygens_on_Si": 0.18, "share_of_its_oxygens_on_Hf": 0.64}}, "Si_O_Si_bridges": 43, "oxygens_on_one_Si": 10, "O_O_bonds": 0}, "structure_from_the_learned_potentials": {"cell_angstrom": [10.5, 10.5, 29.0], "elements": "O O Si O O O O O O O Si O O O Si Si O O Si Si O O Si Si O O Si O Si Si O Si Si Si Si Si O Si Si O Si O Si O O O O O Si O O O O O O Si O O O O O O O Si O O Si O O O O O O Hf Hf Hf O O O Hf O O O O O Hf O O O Hf Hf Hf O O O Hf O O O O O Hf O O O O O O O Hf O O O O Hf O Hf O O Hf Hf O O O Hf O O O O O Hf O Hf Hf Hf Hf O Hf O O O Hf O Hf O O B O O O O B O O O B O O Zr O Zr B B B O", "tags": "101000101101001011110110100000111000111111111010111100001000001000010111221122212111221111121222212112122121221211111212211122222221111211122221111111111111111111111", "positions_angstrom": [[8.437, 8.789, 10.189], [10.096, 2.97, 6.241], [1.219, 9.71, 11.481], [10.276, 7.886, 8.364], [8.275, 9.634, 7.721], [0.673, 5.413, 7.483], [7.634, 3.737, 10.503], [6.567, 9.819, 5.576], [1.214, 6.234, 9.925], [8.83, 2.07, 13.489], [7.968, 6.648, 6.59], [5.751, 6.315, 13.533], [10.433, 0.871, 7.786], [6.603, 4.826, 8.582], [6.296, 7.134, 12.231], [10.237, 1.318, 6.231], [5.32, 3.734, 12.979], [10.388, 8.895, 11.946], [8.192, 1.374, 12.175], [2.337, 5.523, 10.904], [8.426, 7.992, 5.734], [3.967, 2.062, 11.372], [6.165, 4.77, 13.903], [3.906, 7.888, 8.14], [3.629, 6.488, 10.893], [9.047, 0.356, 5.607], [1.273, 0.52, 8.617], [5.052, 3.951, 6.76], [8.095, 9.594, 6.108], [8.754, 8.41, 8.673], [6.586, 1.643, 12.046], [3.849, 8.074, 11.046], [3.246, 2.596, 9.985], [2.573, 0.771, 6.077], [4.541, 2.48, 7.211], [5.128, 10.182, 6.241], [2.55, 8.786, 11.674], [1.86, 4.872, 13.985], [8.776, 8.888, 11.768], [7.797, 7.767, 12.549], [7.31, 5.239, 9.979], [5.207, 8.297, 11.922], [5.148, 2.186, 12.516], [2.77, 4.11, 10.256], [1.948, 5.432, 12.463], [2.347, 10.496, 7.512], [7.744, 4.715, 13.64], [4.578, 6.407, 7.991], [9.162, 3.252, 10.183], [10.139, 4.177, 11.114], [6.386, 6.13, 10.956], [9.078, 1.749, 10.814], [7.896, 7.128, 8.159], [5.435, 1.147, 6.923], [3.135, 2.264, 6.415], [9.962, 4.317, 7.203], [8.26, 10.277, 12.368], [4.354, 2.448, 8.818], [2.32, 7.533, 7.901], [6.473, 6.124, 6.233], [8.878, 5.3, 6.48], [1.109, 0.936, 5.396], [4.116, 8.631, 9.556], [0.96, 6.769, 8.377], [9.624, 3.639, 8.65], [4.681, 8.892, 7.126], [5.628, 5.337, 7.384], [1.934, 1.799, 9.43], [3.78, 10.468, 5.317], [8.819, 5.905, 10.099], [2.454, 3.36, 13.884], [1.013, 10.012, 9.873], [5.7, 5.618, 21.672], [6.955, 2.116, 23.254], [5.362, 1.966, 19.172], [1.577, 1.738, 17.087], [8.423, 5.62, 21.859], [5.701, 2.117, 21.672], [5.663, 0.367, 23.628], [0.041, 7.801, 16.694], [5.661, 7.373, 23.628], [1.722, 0.491, 18.574], [2.476, 3.365, 17.599], [0.681, 1.732, 15.22], [0.408, 3.869, 23.62], [9.539, 7.368, 22.147], [1.807, 8.375, 16.067], [1.834, 4.613, 19.492], [6.852, 8.713, 18.927], [2.343, 1.453, 13.971], [9.278, 5.986, 13.952], [6.957, 9.115, 23.254], [3.642, 5.375, 18.118], [3.175, 2.119, 21.868], [5.704, 9.113, 21.67], [9.538, 3.868, 22.146], [0.409, 0.368, 23.621], [4.455, 7.362, 20.049], [8.425, 9.117, 21.86], [4.651, 3.697, 19.927], [9.579, 7.33, 20.013], [4.287, 7.371, 22.158], [2.688, 8.849, 18.695], [8.105, 7.366, 23.677], [2.85, 3.868, 23.68], [2.697, 5.763, 15.074], [5.662, 3.871, 23.629], [9.36, 6.018, 17.661], [8.102, 3.868, 23.672], [1.7, 9.117, 23.253], [9.545, 4.036, 19.937], [0.408, 7.368, 23.621], [7.793, 6.286, 15.943], [3.124, 0.934, 15.851], [5.152, 5.603, 19.53], [5.108, 0.264, 17.796], [9.173, 2.197, 19.296], [0.451, 5.612, 21.664], [8.571, 8.832, 17.107], [1.701, 5.616, 23.252], [6.957, 5.618, 23.253], [5.175, 2.711, 17.093], [4.451, 0.413, 20.087], [8.697, 0.459, 16.024], [9.538, 0.369, 22.148], [3.173, 9.121, 21.868], [2.849, 0.369, 23.683], [3.174, 5.62, 21.866], [0.448, 2.116, 21.666], [8.104, 0.367, 23.675], [4.289, 0.369, 22.159], [6.687, 2.236, 15.454], [5.213, 0.826, 15.918], [8.849, 9.027, 19.329], [4.656, 9.167, 19.131], [4.29, 3.871, 22.156], [1.235, 6.471, 17.728], [0.148, 5.642, 19.396], [9.299, 0.322, 19.988], [0.45, 9.114, 21.666], [8.421, 2.118, 21.859], [1.702, 2.118, 23.252], [2.847, 7.368, 23.681], [6.745, 7.559, 17.176], [1.49, 0.477, 12.467], [9.92, 6.287, 12.149], [2.648, 4.428, 18.432], [9.868, 7.596, 14.89], [6.611, 5.961, 18.35], [5.726, 4.456, 15.476], [4.777, 7.875, 17.211], [1.587, 9.637, 18.589], [8.654, 4.094, 16.356], [10.128, 2.184, 17.591], [6.666, 9.645, 15.937], [9.693, 5.487, 11.102], [4.521, 1.292, 13.778], [7.279, 2.102, 18.95], [2.96, 6.919, 16.689], [0.28, 9.126, 18.354], [9.127, 2.324, 15.414], [5.924, 3.247, 16.057], [8.562, 5.397, 16.711], [7.975, 9.884, 16.282], [0.286, 4.793, 14.454]]}, "structure_after_r2SCAN": {"cell_angstrom": [10.5, 10.5, 29.0], "elements": "O O Si O O O O O O O Si O O O Si Si O O Si Si O O Si Si O O Si O Si Si O Si Si Si Si Si O Si Si O Si O Si O O O O O Si O O O O O O Si O O O O O O O Si O O Si O O O O O O Hf Hf Hf O O O Hf O O O O O Hf O O O Hf Hf Hf O O O Hf O O O O O Hf O O O O O O O Hf O O O O Hf O Hf O O Hf Hf O O O Hf O O O O O Hf O Hf Hf Hf Hf O Hf O O O Hf O Hf O O B O O O O B O O O B O O Zr O Zr B B B O", "tags": "101000101101001011110110100000111000111111111010111100001000001000010111221122212111221111121222212112122121221211111212211122222221111211122221111111111111111111111", "positions_angstrom": [[8.423, 8.765, 10.185], [10.096, 2.97, 6.241], [1.201, 9.692, 11.44], [10.276, 7.886, 8.364], [8.275, 9.634, 7.721], [0.673, 5.413, 7.483], [7.632, 3.736, 10.501], [6.567, 9.819, 5.576], [1.21, 6.233, 9.913], [8.758, 2.104, 13.287], [7.968, 6.648, 6.59], [5.684, 6.288, 13.419], [10.433, 0.871, 7.786], [6.603, 4.826, 8.582], [6.279, 7.146, 12.171], [10.237, 1.318, 6.231], [5.293, 3.706, 12.77], [10.374, 8.897, 11.93], [8.128, 1.33, 12.023], [2.352, 5.532, 10.862], [8.426, 7.992, 5.734], [3.872, 2.008, 11.313], [6.131, 4.736, 13.706], [3.906, 7.888, 8.14], [3.639, 6.503, 10.861], [9.047, 0.356, 5.607], [1.273, 0.52, 8.617], [5.052, 3.951, 6.76], [8.095, 9.594, 6.108], [8.754, 8.41, 8.673], [6.522, 1.571, 11.847], [3.837, 8.091, 11.032], [3.206, 2.602, 9.938], [2.573, 0.771, 6.077], [4.541, 2.48, 7.211], [5.128, 10.182, 6.241], [2.533, 8.777, 11.673], [1.835, 4.877, 13.91], [8.766, 8.862, 11.761], [7.777, 7.746, 12.529], [7.329, 5.236, 9.956], [5.2, 8.325, 11.893], [5.12, 2.148, 12.37], [2.784, 4.128, 10.205], [1.923, 5.44, 12.395], [2.347, 10.496, 7.512], [7.693, 4.697, 13.371], [4.578, 6.407, 7.991], [9.146, 3.226, 10.155], [10.139, 4.131, 11.093], [6.407, 6.18, 10.877], [9.032, 1.688, 10.678], [7.896, 7.128, 8.159], [5.435, 1.147, 6.923], [3.135, 2.264, 6.415], [9.962, 4.317, 7.203], [8.215, 10.253, 12.323], [4.354, 2.448, 8.818], [2.32, 7.533, 7.901], [6.473, 6.124, 6.233], [8.878, 5.3, 6.48], [1.109, 0.936, 5.396], [4.098, 8.655, 9.545], [0.96, 6.769, 8.377], [9.624, 3.639, 8.65], [4.681, 8.892, 7.126], [5.628, 5.337, 7.384], [1.889, 1.826, 9.395], [3.78, 10.468, 5.317], [8.85, 5.854, 10.018], [2.47, 3.384, 13.818], [1.022, 9.979, 9.834], [5.407, 5.607, 21.321], [6.662, 2.105, 22.902], [5.195, 1.963, 18.905], [1.489, 1.68, 16.865], [8.13, 5.609, 21.507], [5.407, 2.106, 21.32], [5.37, 0.356, 23.277], [-0.08, 7.822, 16.427], [5.368, 7.362, 23.276], [1.614, 0.453, 18.367], [2.397, 3.307, 17.313], [0.635, 1.702, 14.991], [0.115, 3.858, 23.269], [9.246, 7.357, 21.795], [1.65, 8.434, 15.784], [1.619, 4.557, 19.137], [6.728, 8.668, 18.66], [2.328, 1.475, 13.815], [9.225, 5.92, 13.806], [6.664, 9.104, 22.902], [3.454, 5.379, 17.824], [2.882, 2.108, 21.516], [5.41, 9.102, 21.319], [9.244, 3.857, 21.794], [0.116, 0.357, 23.269], [4.247, 7.326, 19.714], [8.132, 9.106, 21.508], [4.417, 3.694, 19.6], [9.351, 7.289, 19.688], [3.994, 7.36, 21.807], [2.605, 8.812, 18.321], [7.811, 7.356, 23.325], [2.556, 3.858, 23.329], [2.642, 5.82, 14.955], [5.368, 3.86, 23.277], [9.216, 5.993, 17.369], [7.809, 3.857, 23.321], [1.406, 9.106, 22.902], [9.309, 4.05, 19.616], [0.114, 7.357, 23.269], [7.674, 6.244, 15.644], [3.056, 0.87, 15.669], [4.976, 5.584, 19.196], [5.127, 0.216, 17.576], [9.012, 2.203, 19.0], [0.158, 5.601, 21.313], [8.456, 8.8, 16.846], [1.408, 5.605, 22.901], [6.663, 5.607, 22.902], [5.064, 2.665, 16.841], [4.194, 0.414, 19.754], [8.686, 0.362, 15.7], [9.245, 0.358, 21.796], [2.879, 9.11, 21.516], [2.555, 0.358, 23.331], [2.88, 5.609, 21.515], [0.154, 2.105, 21.314], [7.811, 0.356, 23.324], [3.996, 0.358, 21.808], [6.68, 2.156, 15.315], [5.166, 0.758, 15.701], [8.725, 9.018, 19.029], [4.601, 9.157, 18.897], [3.996, 3.86, 21.805], [1.079, 6.518, 17.479], [-0.038, 5.625, 19.088], [9.074, 0.326, 19.668], [0.156, 9.103, 21.314], [8.128, 2.106, 21.508], [1.408, 2.107, 22.901], [2.554, 7.358, 23.33], [6.643, 7.526, 16.894], [1.449, 0.506, 12.34], [9.93, 6.294, 12.044], [2.492, 4.4, 18.118], [9.735, 7.595, 14.64], [6.465, 5.934, 18.052], [5.707, 4.377, 15.258], [4.702, 7.912, 16.92], [1.492, 9.599, 18.32], [8.546, 4.059, 16.087], [10.02, 2.141, 17.326], [6.602, 9.612, 15.625], [9.722, 5.453, 11.028], [4.521, 1.269, 13.641], [7.116, 2.148, 18.685], [2.835, 7.044, 16.523], [0.172, 9.112, 18.108], [9.086, 2.276, 15.207], [5.882, 3.174, 15.845], [8.43, 5.36, 16.431], [7.909, 9.834, 15.975], [0.258, 4.771, 14.355]]}, "run_times": ["melt and quench of 2 cells with the learned potential PET-MAD, 64 runs (165 atoms): 2,003 to 8,393 s each on 4 vCPUs (AMD EPYC, Intel Xeon).", "r²SCAN relaxation, 128 runs (165 atoms): 113 to 844 s each on 16 vCPUs (AMD EPYC, Intel Xeon).", "HSE06 single point, 4 runs (165 atoms): 447 to 680 s each on 16 vCPUs (AMD EPYC, Intel Xeon)."]}